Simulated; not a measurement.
{"material": "amorphous SiO₂/largely crystalline HfO₂ with an oxide layer of 50% C and 50% Ca", "family": "dipole layers between amorphous silica and largely crystalline hafnia", "design": {"dopant": "C", "codopant": "Ca", "share": 50}, "added_cations_1e14_per_cm2": {"C": 3.63, "Ca": 3.63}, "method": "Learned potentials made this structure. NEP89 quenched the two films, and PET-MAD relaxed them, and then, with every mass set to 25 u, melted the middle of the stack at 5000 K, held it at 3200 K for 4.5 ps, cooled it to 1400 K in 9 ps and then to 100 K, and relaxed it. r²SCAN at 500 eV (PAW, Γ point, dipole correction) then relaxed it for up to 12 steps, towards 0.12 eV/Å. Atoms tagged 0 stayed where the potentials put them, and those tagged 2 moved as one body. The undoped stacks' and crystalline oxides' values were calculated beforehand in the DFT code, with the same PAW files. A threshold shift is the vacuum step of a blank, which is the same stack with a layer of HfO₂, less this stack's. In trials with C alone, no chain of bonds joined the silica to the hafnia in 12 of 16 cells. The shift of such a cell is that of two separate faces with the oxide between them, and not of a bonded gate stack. About half of the carbon was free CO₂.", "check_against_measurements": "This method missed its check: for six elements, differences between mean shifts were 0.32 V off, where 0.25 was allowed and predicting no change gives 0.44. That supports a large change's direction, and not its size. The other quantities are unchecked. No measured shift was compared for C. No measured shift was compared for Ca.", "limits": "There is no silicon channel, gate metal or fixed charge, and the layer was put at the interface by hand. The potentials have no explicit long-range electrostatics. PET-MAD's energies favour large dipoles more than r²SCAN's do, so it probably exaggerates differences between layers. The slab's free faces can set its gap. The melt's height is fixed by an assumed volume for each oxide, which the added thickness mostly repeats.", "note": "This is one small glass. Its step scatters from glass to glass by 0.6 to 1.2 V, depending on the layer, so only the mean of many is a prediction. A state's shares are as the DFT code divides it among the atoms, and another division would give other shares.", "zero_of_the_shifts": "The blank only adds HfO₂ to HfO₂, which should shift nothing, yet its vacuum step lies 0.26 ± 0.05 V from that of the stack with no layer, for an unknown cause. So the zero of these shifts is unsure by about that much, and those from the blank were mostly more negative than the measured ones.", "threshold_shift_of_all_cells_V": {"mean": -0.777, "standard_error": 0.092, "cells": 124, "mean_from_the_stack_with_no_layer": -0.517}, "r2SCAN": {"vacuum_step_hafnia_less_silica_eV": -0.178, "slab_gap_eV": 3.991, "highest_filled_state_shares": {"Si": 0.0, "O": 0.95, "Hf": 0.05, "Ca": 0.0, "C": 0.0}, "lowest_empty_state_shares": {"Si": 0.37, "O": 0.62, "Hf": 0.0, "Ca": 0.01, "C": 0.0}, "threshold_shift_V": -0.674, "largest_force_left_eV_per_angstrom": 0.814, "dopants": {"C": {"effective_coordination_number": 2.9, "oxygen_bond_angstrom": 1.279, "share_of_its_oxygens_on_Si": 0.08, "share_of_its_oxygens_on_Hf": 0.58}, "Ca": {"effective_coordination_number": 4.74, "oxygen_bond_angstrom": 2.339, "share_of_its_oxygens_on_Si": 0.26, "share_of_its_oxygens_on_Hf": 0.58}}, "Si_O_Si_bridges": 45, "oxygens_on_one_Si": 5, "O_O_bonds": 0}, "structure_from_the_learned_potentials": {"cell_angstrom": [10.5, 10.5, 29.0], "elements": "Si O Si O O O O O O Si O O O O Si Si O Si O Si O O O O Si O Si Si O O Si O O Si Si Si O O O Si O Si O O O Si Si Si Si O O O O O O O O O O O Si Si O O Si O O Si O O O O O O O Hf Hf O O Hf O O O Hf O O Hf O Hf O O Hf O Hf O O Hf Hf O O Hf O O Hf O O O O Hf Hf Hf O O O O O Hf O Hf O O O O O O O O Hf Hf O O O Hf Hf Hf O O O O O O Hf Hf O O Ca O O C C O Ca Ca O O O O O C O O Ca C O", "tags": "00010100001101010001111001111001111101100101001000011001000111011110001111212111112121212121211111221211212122221112212222211211122122121222122211111111111111111111", "positions_angstrom": [[9.522, 5.212, 6.243], [1.116, 10.161, 7.454], [8.882, 2.516, 6.237], [0.868, 0.01, 12.009], [2.77, 6.05, 5.411], [8.312, 3.132, 12.131], [8.828, 3.955, 5.46], [6.67, 3.954, 8.809], [2.35, 8.626, 5.529], [1.227, 9.735, 5.864], [0.31, 7.892, 12.527], [9.316, 5.59, 12.441], [7.623, 1.512, 5.97], [4.124, 8.364, 9.774], [9.323, 7.994, 6.183], [3.436, 4.447, 8.953], [2.025, 3.406, 5.149], [4.542, 7.228, 8.694], [2.175, 1.933, 7.199], [1.494, 0.95, 10.891], [8.412, 1.089, 10.495], [0.788, 1.6, 9.529], [2.382, 2.155, 11.48], [5.944, 7.46, 7.875], [6.15, 8.318, 6.495], [2.648, 8.777, 11.796], [9.531, 7.07, 13.155], [10.255, 8.118, 9.243], [2.453, 10.482, 9.739], [8.635, 5.38, 7.611], [1.447, 2.0, 5.742], [7.452, 9.145, 10.228], [6.16, 2.22, 10.774], [7.818, 7.694, 10.909], [9.344, 4.237, 11.569], [1.915, 3.714, 11.274], [1.71, 0.561, 5.021], [4.252, 3.093, 9.257], [7.269, 8.61, 17.589], [3.375, 7.465, 5.979], [9.518, 6.581, 5.401], [7.475, 1.781, 11.686], [7.717, 8.217, 6.075], [4.312, 5.756, 9.31], [3.365, 7.484, 7.605], [2.111, 4.739, 6.125], [1.375, 9.086, 12.821], [8.258, 4.146, 8.586], [6.875, 0.624, 7.136], [3.033, 4.495, 7.42], [9.944, 7.774, 7.689], [7.074, 0.912, 12.927], [0.397, 3.737, 11.745], [5.924, 9.937, 6.588], [8.842, 2.826, 7.834], [1.364, 7.988, 9.578], [4.935, 7.755, 5.524], [0.576, 4.932, 6.623], [10.242, 9.147, 5.495], [9.229, 7.247, 10.139], [8.424, 10.269, 9.586], [5.807, 2.666, 9.278], [5.98, 1.523, 8.128], [9.941, 9.678, 9.572], [2.635, 8.778, 10.198], [9.034, 4.374, 9.982], [8.21, 7.881, 12.535], [1.67, 0.915, 8.352], [10.326, 1.927, 5.865], [8.086, 10.448, 7.981], [2.051, 4.288, 9.776], [3.101, 4.652, 11.977], [8.209, 1.008, 16.698], [2.832, 2.835, 15.974], [1.378, 4.78, 23.974], [3.322, 2.832, 19.976], [8.383, 6.226, 22.444], [5.593, 9.677, 16.526], [1.561, 9.029, 20.017], [1.347, 0.043, 18.69], [3.965, 5.881, 13.615], [8.824, 1.095, 20.286], [6.626, 2.39, 21.968], [10.2, 2.631, 19.875], [1.371, 2.337, 23.912], [6.585, 0.564, 18.777], [3.127, 3.633, 23.551], [4.937, 8.817, 19.342], [6.628, 3.64, 23.555], [1.512, 3.873, 19.772], [4.881, 10.031, 23.971], [1.19, 4.047, 15.604], [10.125, 7.632, 21.953], [3.253, 7.719, 19.84], [7.761, 4.218, 16.475], [2.811, 6.766, 18.21], [9.135, 2.749, 16.856], [4.772, 0.115, 18.402], [6.631, 10.36, 22.158], [8.384, 10.038, 23.969], [8.45, 0.047, 18.585], [3.131, 5.104, 22.159], [1.424, 5.818, 16.364], [6.657, 7.639, 19.689], [10.127, 10.359, 22.147], [4.992, 3.789, 19.644], [3.126, 2.383, 21.963], [0.316, 3.848, 17.504], [4.881, 0.974, 22.449], [10.131, 8.886, 23.537], [1.379, 0.971, 22.436], [10.12, 2.386, 21.957], [1.381, 1.31, 20.294], [1.349, 6.515, 20.326], [8.347, 8.813, 19.886], [8.379, 2.344, 23.92], [4.881, 6.222, 22.447], [10.248, 1.435, 18.212], [3.132, 8.885, 23.541], [6.641, 7.638, 21.962], [3.134, 7.631, 21.958], [3.133, 10.356, 22.15], [4.875, 4.783, 23.979], [10.275, 9.374, 18.25], [8.5, 3.542, 19.065], [1.38, 7.59, 23.906], [2.099, 4.681, 13.909], [1.198, 5.514, 18.438], [10.238, 7.966, 19.83], [8.39, 7.594, 23.919], [6.63, 5.11, 22.165], [2.857, 9.771, 17.705], [8.379, 0.978, 22.442], [1.38, 6.217, 22.44], [6.872, 4.604, 19.673], [4.874, 2.34, 23.924], [10.063, 6.626, 18.37], [4.886, 7.59, 23.917], [8.38, 4.788, 23.976], [10.13, 5.104, 22.155], [4.926, 6.51, 20.392], [6.636, 8.888, 23.547], [10.126, 3.634, 23.547], [1.382, 10.031, 23.962], [2.807, 1.982, 18.036], [6.13, 6.673, 13.16], [6.573, 6.729, 10.958], [4.289, 1.056, 20.125], [3.089, 5.11, 13.225], [6.507, 8.771, 16.506], [4.504, 1.557, 16.688], [2.078, 8.014, 16.155], [8.326, 6.586, 16.504], [8.079, 6.157, 20.415], [10.075, 3.029, 15.161], [9.588, 6.948, 14.725], [6.506, 3.183, 14.944], [6.726, 8.076, 15.489], [3.399, 2.131, 16.862], [6.663, 6.058, 18.389], [1.792, 9.212, 14.328], [6.554, 0.949, 15.022], [7.014, 4.24, 15.35], [6.899, 5.383, 14.827]]}, "structure_after_r2SCAN": {"cell_angstrom": [10.5, 10.5, 29.0], "elements": "Si O Si O O O O O O Si O O O O Si Si O Si O Si O O O O Si O Si Si O O Si O O Si Si Si O O O Si O Si O O O Si Si Si Si O O O O O O O O O O O Si Si O O Si O O Si O O O O O O O Hf Hf O O Hf O O O Hf O O Hf O Hf O O Hf O Hf O O Hf Hf O O Hf O O Hf O O O O Hf Hf Hf O O O O O Hf O Hf O O O O O O O O Hf Hf O O O Hf Hf Hf O O O O O O Hf Hf O O Ca O O C C O Ca Ca O O O O O C O O Ca C O", "tags": "00010100001101010001111001111001111101100101001000011001000111011110001111212111112121212121211111221211212122221112212222211211122122121222122211111111111111111111", "positions_angstrom": [[9.522, 5.212, 6.243], [1.116, 10.161, 7.454], [8.882, 2.516, 6.237], [0.741, 0.129, 11.909], [2.77, 6.05, 5.411], [8.26, 3.218, 12.085], [8.828, 3.955, 5.46], [6.67, 3.954, 8.809], [2.35, 8.626, 5.529], [1.227, 9.735, 5.864], [0.129, 8.081, 12.538], [9.412, 5.664, 12.252], [7.623, 1.512, 5.97], [4.057, 8.362, 9.772], [9.323, 7.994, 6.183], [3.425, 4.457, 8.957], [2.025, 3.406, 5.149], [4.542, 7.228, 8.694], [2.175, 1.933, 7.199], [1.479, 1.034, 10.845], [8.417, 1.194, 10.489], [0.778, 1.654, 9.485], [2.43, 2.179, 11.434], [5.944, 7.46, 7.875], [6.15, 8.318, 6.495], [2.526, 8.858, 11.765], [9.422, 7.093, 13.02], [10.197, 8.162, 9.234], [2.431, 10.51, 9.705], [8.635, 5.38, 7.611], [1.447, 2.0, 5.742], [7.424, 9.309, 10.277], [6.113, 2.238, 10.747], [7.702, 7.799, 10.838], [9.358, 4.242, 11.528], [1.929, 3.738, 11.329], [1.71, 0.561, 5.021], [4.225, 3.087, 9.215], [6.684, 9.382, 17.167], [3.375, 7.465, 5.979], [9.518, 6.581, 5.401], [7.429, 1.863, 11.669], [7.717, 8.217, 6.075], [4.32, 5.752, 9.293], [3.365, 7.484, 7.605], [2.111, 4.739, 6.125], [1.238, 9.246, 12.759], [8.258, 4.146, 8.586], [6.875, 0.624, 7.136], [3.033, 4.495, 7.42], [9.944, 7.774, 7.689], [6.967, 1.043, 12.919], [0.382, 3.659, 11.715], [5.924, 9.937, 6.588], [8.842, 2.826, 7.834], [1.299, 7.994, 9.575], [4.935, 7.755, 5.524], [0.576, 4.932, 6.623], [10.242, 9.147, 5.495], [9.104, 7.329, 10.088], [8.427, 10.366, 9.593], [5.783, 2.678, 9.255], [5.98, 1.523, 8.128], [9.925, 9.73, 9.563], [2.57, 8.803, 10.171], [9.058, 4.394, 9.948], [8.073, 7.862, 12.485], [1.67, 0.915, 8.352], [10.326, 1.927, 5.865], [8.086, 10.448, 7.981], [2.079, 4.363, 9.849], [3.075, 4.589, 12.169], [7.742, 1.71, 16.251], [2.066, 3.692, 15.631], [0.762, 5.693, 23.59], [2.675, 3.676, 19.58], [7.768, 7.138, 22.06], [4.861, 10.221, 16.142], [0.874, 9.939, 19.743], [0.74, 0.882, 18.363], [3.613, 6.462, 13.31], [8.179, 1.984, 19.888], [6.011, 3.302, 21.584], [9.546, 3.536, 19.508], [0.756, 3.25, 23.527], [5.967, 1.551, 18.132], [2.511, 4.545, 23.166], [4.44, 9.776, 19.045], [6.012, 4.552, 23.17], [0.887, 4.725, 19.29], [4.266, 10.944, 23.586], [0.418, 5.152, 15.18], [9.509, 8.545, 21.569], [2.669, 8.777, 19.494], [7.116, 4.814, 16.099], [2.429, 7.543, 18.054], [8.625, 3.479, 16.396], [4.146, 1.017, 18.04], [6.016, 11.272, 21.773], [7.768, 10.95, 23.584], [7.83, 0.911, 18.219], [2.516, 6.016, 21.774], [1.298, 6.648, 16.128], [6.054, 8.49, 19.315], [9.512, 11.271, 21.763], [4.334, 4.653, 19.298], [2.51, 3.295, 21.579], [-0.467, 4.947, 17.015], [4.266, 1.887, 22.064], [9.515, 9.799, 23.152], [0.763, 1.884, 22.052], [9.504, 3.299, 21.573], [0.777, 2.202, 19.921], [0.703, 7.418, 19.944], [7.696, 9.713, 19.499], [7.764, 3.257, 23.536], [4.266, 7.134, 22.063], [9.689, 2.36, 17.84], [2.517, 9.797, 23.157], [6.026, 8.55, 21.578], [2.519, 8.544, 21.574], [2.517, 11.268, 21.766], [4.26, 5.696, 23.594], [9.64, 10.292, 17.94], [7.878, 4.458, 18.799], [0.765, 8.502, 23.522], [1.605, 5.557, 13.512], [0.67, 6.424, 18.072], [9.597, 8.835, 19.446], [7.775, 8.506, 23.535], [6.014, 6.023, 21.781], [2.33, 10.404, 17.614], [7.763, 1.891, 22.058], [0.764, 7.13, 22.056], [6.231, 5.466, 19.348], [4.258, 3.252, 23.54], [9.522, 7.546, 17.926], [4.27, 8.503, 23.533], [7.765, 5.7, 23.591], [9.514, 6.017, 21.77], [4.355, 7.44, 20.025], [6.02, 9.8, 23.162], [9.511, 4.546, 23.162], [0.766, 10.944, 23.577], [2.232, 2.696, 17.646], [5.669, 7.374, 12.916], [6.349, 6.997, 10.787], [3.717, 1.938, 19.76], [2.784, 5.594, 13.038], [5.872, 9.41, 16.143], [3.748, 2.274, 16.131], [2.537, 8.576, 15.997], [7.788, 7.162, 16.266], [7.483, 7.053, 20.029], [9.587, 3.654, 14.761], [9.502, 6.74, 14.582], [5.96, 3.847, 14.456], [6.096, 8.641, 15.16], [2.688, 2.92, 16.391], [6.078, 6.866, 17.991], [1.711, 9.5, 14.208], [6.004, 1.616, 14.798], [6.484, 4.874, 14.92], [6.502, 6.024, 14.402]]}, "run_times": ["melt and quench of 2 cells with the learned potential PET-MAD, 64 runs (164 atoms): 2,156 to 4,932 s each on 4 vCPUs (AMD EPYC, Intel Xeon).", "r²SCAN relaxation, 125 runs (164 atoms): 141 to 1,114 s each on 16 vCPUs (AMD EPYC, Intel Xeon).", "HSE06 single point, 4 runs (164 atoms): 451 to 696 s each on 16 vCPUs (AMD EPYC)."]}